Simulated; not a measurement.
{"formula": "Rb2MnSc2Se6", "space_group": "C2/m", "property": "band gap", "method": {"name": "HSE06, without phonons or spin–orbit coupling", "program": "dft", "known_error": "In our tests on 44 magnetic insulators of 3d metals, HSE06 missed the measured gap, mostly an edge of absorption, by 0.7 eV on average, and was usually too wide."}, "notes": ["The least direct gap is taken within one spin.", "HSE06's band edges were sought on its k-mesh, at points where the ground state's bands lie at or near their edges, and where its own levels pointed to a narrower gap. So a place that symmetry doesn't fix is usually taken from those bands, and is only rough.", "HSE06 can hold up moments and open a false gap in a compound that is really a metal, as many with one d electron or a mixed valence are.", "Coordinates of k are in the reciprocal axes of the conventional cell.", "The remaining notes are on the crystal's structure and ground state.", "r²SCAN+rVV10 can choose the wrong magnetic order, or give one to a crystal that really has none."], "caution": "The crystal's structure or ground state is in some doubt; see the notes after the results.", "values": {"band_gap_eV": 0.56, "gap_type": "indirect", "valence_top_at": "Γ", "conduction_bottom_at": "near k = (0.21, 0.59, 0.16)", "least_direct_gap_eV": 0.75, "least_direct_gap_at": "zone-boundary point k = (0, 0, 0.5)"}, "structure": {"cell": {"a": 6.633, "b": 11.433, "c": 8.362, "beta": 106.36}, "sites": [["Rb", "4g", 0, 0.1726, 0], ["Mn", "2c", 0, 0, 0.5], ["Sc", "4h", 0, 0.3321, 0.5], ["Se", "4i", 0.2513, 0, 0.3194], ["Se", "8j", 0.2233, 0.1554, 0.6824]], "relaxed_in": "r²SCAN+rVV10", "starting_structure": "a calculated one from the Alexandria database"}, "ground_state": {"method": "r²SCAN+rVV10", "program": "dft", "energy_above_hull_meV_per_atom": 39, "band_gap_eV": 0.41, "magnetic_order": "ferromagnetic", "kind_of_order_is_decided_in_this_method": false}, "notes_on_the_results": {"notes": ["Both edges belong to the majority spin.", "The remaining notes are on the crystal's structure and ground state.", "The magnetic order is undecided, since the lowest states are too close to rank with confidence."]}, "run_times": {"this_property": ["HSE06 single point with band energies, 2 runs (11 atoms, 24 k-points, bands at 3 k-points, spin-polarised): 46 to 57 s each on 16 vCPUs (Intel Xeon).", "PBEsol+U single point, 6 runs (11 atoms, 12 k-points, spin-polarised): 11 to 27 s each on 4 vCPUs (Intel Xeon), summing to 1.9 min.", "PBEsol+U search for the lowest filling of the orbitals (11 atoms, 12 k-points, spin-polarised, light settings): 15 s on 4 vCPUs (Intel Xeon).", "Together these used 36 vCPU-minutes."]}}